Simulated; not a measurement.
{"formula": "Ca2Ni3Sn", "space_group": "R-3m", "property": "band gap", "method": {"name": "HSE06, without phonons or spin–orbit coupling", "program": "dft", "known_error": "In our tests HSE06 closed several narrow gaps, of up to 0.3 eV, and an optical one of 0.75 eV. A zero can also be false where the real crystal has a lower symmetry."}, "structure": {"cell": {"a": 5.401, "c": 12.542}, "sites": [["Ca", "6c", 0, 0, 0.3766], ["Ni", "9d", 0.5, 0, 0.5], ["Sn", "3a", 0, 0, 0]], "relaxed_in": "r²SCAN", "starting_structure": "a calculated one from the Alexandria database"}, "values": {"band_gap_eV": 0.0, "band_gap_with_spin_orbit_eV": null}, "ground_state": {"method": "r²SCAN", "program": "dft", "energy_above_hull_meV_per_atom": 136, "band_gap_eV": 0.0, "band_gap_with_spin_orbit_eV": 0.0, "magnetic_order": "none"}, "notes_on_the_results": {"notes": ["HSE06 with spin–orbit coupling wasn't run, since so plain a metal would have no gap with it either."]}, "run_times": {"this_property": ["HSE06 single point with band energies (6 atoms, 5×5×5 k-mesh, bands at 10 k-points): 19 s on 16 vCPUs (AMD EPYC)."]}}